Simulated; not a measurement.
{"formula": "Rh2TiSn", "space_group": "I4/mmm", "property": "relaxed structure and ground state", "method": {"name": "r²SCAN", "program": "VASP 6.6.1", "in_general": "The crystal is relaxed with density functional theory in VASP, a plane-wave PAW code, using r²SCAN, a meta-GGA functional, with spin. DFT starts from a learned potential's guess (PET-MAD or PET-OMat) where that lies near the starting structure, and from the starting structure too where the guess goes far. A few collinear magnetic orders are tried wherever a moment survives, and the relaxation keeps the starting symmetry unless such an order lowers it. All this is at 0 K, for perfectly ordered crystals, without zero-point energy, spin–orbit coupling, a Hubbard U or long-range dispersion forces. VASP gives the energies, forces and stresses, and our own optimiser moves the atoms and the cell, with the stress corrected for the finite cutoff.", "caveats": ["Grey tin, the reference for Sn, really lies about 0.02 eV per atom below white tin, the metal (Mehl et al., arXiv:2010.07168), and r²SCAN makes that 0.13. So a metal's formation energy can be about 0.1 eV too high for each Sn atom, as our fit to measured intermetallics also finds, with a wide scatter. That changes its energy above competing phases only as far as elemental Sn is one of those competing phases."]}, "notes": ["Grey tin, the reference for Sn, really lies about 0.02 eV per atom below white tin, the metal (Mehl et al., arXiv:2010.07168), and r²SCAN makes that 0.13. So a metal's formation energy can be about 0.1 eV too high for each Sn atom, as our fit to measured intermetallics also finds, with a wide scatter. That changes its energy above competing phases only as far as elemental Sn is one of those competing phases."], "structure": {"cell": {"a": 4.123, "c": 7.311}, "sites": [["Rh", "4d", 0, 0.5, 0.25], ["Ti", "2a", 0, 0, 0], ["Sn", "2b", 0, 0, 0.5]], "relaxed_in": "r²SCAN", "starting_structure": "a calculated one from the Open Quantum Materials Database", "before_relaxation": {"space_group": "I4/mmm", "cell": {"a": 4.146, "c": 7.364}, "sites": [["Rh", "4d", 0, 0.5, 0.25], ["Ti", "2a", 0, 0, 0], ["Sn", "2b", 0, 0, 0.5]]}}, "values": {"volume_Å3_per_atom": 15.53, "density_g_per_cm3": 9.95, "formation_energy_eV_per_atom": -0.781, "cohesive_energy_eV_per_atom": 5.46, "band_gap_eV": 0.0, "magnetic_order": "none"}, "notes_on_the_results": {"notes": ["Relaxed Rh₂TiSn: space group I4/mmm, 4 atoms in the primitive cell, 15.53 Å³ per atom, 9.95 g/cm³", "Neighbours: Rh has 4 Ti at 2.75 Å, 4 Sn at 2.75 Å and 4 Rh at 2.92 Å [cuboctahedron]. Ti has 8 Rh at 2.75 Å and 4 Sn at 2.92 Å [cuboctahedron]. Sn has 8 Rh at 2.75 Å and 4 Ti at 2.92 Å [cuboctahedron].", "Formation energy: −0.781 eV per atom, from fcc Rh (space group Fm-3m), ω-Ti (space group P6/mmm, lower in r²SCAN than its usual form) and grey Sn (space group Fd-3m).", "Cohesive energy: 5.46 eV per atom, from free atoms. The elements' own are Rh 5.42, Ti 4.67, Sn 3.22. These all leave out spin–orbit coupling, which usually lowers a free atom's energy more than a bound one's, and so would probably lower the crystal's cohesive energy by up to about 0.18 eV per atom.", "Magnetism: no moments. No lower state came from starting with parallel spins.", "Band gap (r²SCAN): none, so it is a metal. The density of states at the Fermi level, averaged over about 0.1 eV, is 0.38 per eV per atom."]}, "run_times": {"this_calculation": ["The learned potential PET-MAD, first guess at the structure, which DFT may not use (4 atoms): 10 s on 4 vCPUs (Intel Xeon).", "VASP, r²SCAN single point, 3 runs (4 atoms, light settings): from 51 s (75 k-points, spin-polarised) to 1.9 min (432 k-points, spin-polarised) on 4 vCPUs (AMD EPYC), summing to 3.6 min.", "The learned potential PET-OMat, finite-difference Hessian to precondition DFT's relaxation, 2 runs (4 atoms): 7 s each on 4 vCPUs (Intel Xeon).", "VASP, r²SCAN relaxation (4 atoms, 7×7×7 k-mesh, 3 steps): 2.8 min on 4 vCPUs (AMD EPYC).", "VASP, r²SCAN relaxation (4 atoms, 2,025 k-points, 3 steps): 3.1 min on 16 vCPUs (Intel Xeon).", "VASP, r²SCAN single point with band energies (4 atoms, 800 k-points, bands at 199 k-points): 5.2 min on 4 vCPUs (AMD EPYC).", "Together these used 98 vCPU-minutes."]}}